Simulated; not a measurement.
{"formula": "Hf3Zr3FeGa2", "space_group": "P-62m", "property": "magnetic ground state among collinear orders", "method": {"name": "r²SCAN", "program": "dft", "known_error": "On metals of V to Ni other than oxides and halides in our tests, it told rightly whether a magnet has a net moment or is an antiferromagnet in 82 of 96, made strong magnets' net moments 14% too large on average, and gave moments to 13 of 22 that have no magnetic order. Its competing phases and elements may have used any of our builds. Put on one zero, their energies agreed within 0.13 meV per atom in nine of ten, but about one magnetic run in fifty ended in another state."}, "notes": ["The moments are spins alone, and a site's is that within a sphere whose radius is about 0.4 of its atom's shortest bond.", "The values with spin–orbit coupling rest on a further run, with no atom moved and the spins started along c. All the others leave it out.", "r²SCAN puts the magnetic metals Cr, Fe and Co too low in energy beside many of their compounds, so one that has been made can seem unstable, most of all where that element is among its competing phases.", "Plain r²SCAN's moments in the antiferromagnetic metals that we tested were about right where the measured ones are large, but 1 to 2 μB too high where those are about 2 μB or less. Plain r²SCAN also gives moments, small or large, to many metals that have no magnetic order."], "caution": "Some of these results are doubtful; see the notes after them.", "structure": {"cell": {"a": 7.81, "c": 3.319}, "sites": [["Hf", "3f", 0.3987, 0, 0], ["Zr", "3g", 0.7474, 0, 0.5], ["Fe", "1a", 0, 0, 0], ["Ga", "2d", "1/3", "2/3", 0.5]], "relaxed_in": "r²SCAN", "starting_structure": "a calculated one from the Open Quantum Materials Database"}, "values": {"magnetic_order": "antiferromagnetic", "kind_of_order_is_decided_in_this_method": true, "net_moment_μB_per_formula_unit": 0.0, "site_moments_μB": {"Zr": [0.12, -0.12], "Fe": [1.36, -1.36]}, "with_spin_orbit": {"sizes_of_spin_moments_μB": {"Fe": 1.35}}, "without_it_on_the_same_k_points": {"sizes_of_spin_moments_μB": {"Fe": 1.37}}, "list_of_orders": [{"order": "the ground state's order (spins opposed in none of the Fe–Fe pairs at 3.32 Å and 2/3 at 7.80 Å)", "energy_meV_per_magnetic_atom": -7.5}, {"order": "spins opposed in none of the Fe–Fe pairs at 3.32 Å and 1/3 at 7.80 Å", "energy_meV_per_magnetic_atom": -2.3}, {"order": "parallel spins on Fe", "energy_meV_per_magnetic_atom": 0}, {"order": "spins opposed in half of the Fe–Fe pairs at 3.32 Å and 2/3 at 7.80 Å", "energy_meV_per_magnetic_atom": 25}, {"order": "spins opposed in all of the Fe–Fe pairs at 3.32 Å and none at 7.80 Å (0.2 μB on Fe)", "energy_meV_per_magnetic_atom": 43}]}, "ground_state": {"method": "r²SCAN", "program": "dft", "energy_above_hull_meV_per_atom": 79}, "notes_on_the_results": {"notes": ["By their coarse meshes of k-points, the list's energies can be several meV off.", "Spins are parallel out to 6.64 Å, and opposed in 2/3 of the Fe–Fe pairs at 7.81 Å and in 2/3 at 8.49 Å. The spins form alternating (100) layers, 6.8 Å apart.", "This is the lowest state found from 12 collinear starts. The list's distances and energies, per Fe, are from rougher runs with fewer k-points, on the structure relaxed from parallel spins. With the two compared states relaxed and with the full k-points, this state lies 9.7 meV per Fe below the state whose large Fe spins are parallel. The list leaves out further states, from +28 up.", "In its magnetic order, a distortion shifts atoms by up to 0.01 Å, which is averaged out in the structure that is given."]}}